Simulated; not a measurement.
{"formula": "RbAuO", "space_group": "I4/mmm", "property": "dielectric response", "method": {"name": "r²SCAN perturbation theory, at 0 K", "program": "dft", "known_error": "In our tests against measurements, in r²SCAN, electronic permittivities under 5, in transition metals' compounds, were typically 10% off (4 crystals), and static ones under 20 were 4% off (85, mostly measured at room temperature)."}, "notes": ["The indices and the reflectance, at normal incidence, hold well below the gap and above the vibrations, and the polarisability is by Clausius and Mossotti's relation. A single permittivity is a mean over directions, and the single index and the reflectance follow from the mean electronic permittivity. The principal indices are listed lowest first, and the birefringence is their spread.", "Tensors have x along a and y in the plane of a and b, and a Born tensor is that of the atom at its site's listed position, with a row for each direction of the field.", "The listed frequencies are harmonic, at Γ and transverse, with each degenerate set given once. Stability away from Γ wasn't calculated.", "The values leave out spin–orbit coupling.", "The remaining notes are on the crystal's structure and ground state.", "In our tests on compounds of Rh, Ir, Pd, Pt or Au with oxygen or a halogen, the gap in r²SCAN was typically 30 to 50% narrower than HSE06's, which may itself be too wide."], "values": {"static_permittivity": 6.43, "electronic_permittivity": 3.68, "ionic_permittivity": 2.75, "refractive_index": 1.92, "principal_refractive_indices": [1.75, 1.999, 1.999], "birefringence": 0.249, "reflectance_below_the_gap": 0.099, "electronic_polarisability_Å3_per_formula_unit": 8.14, "static_permittivity_tensor": [[6.97, 0, 0], [0, 6.97, 0], [0, 0, 5.37]], "electronic_permittivity_tensor": [[4.0, 0, 0], [0, 4.0, 0], [0, 0, 3.06]], "born_charges_e": [{"site": "Rb", "mean": 1.3, "tensor": [[1.01, 0, 0], [0, 1.49, 0], [0, 0, 1.41]]}, {"site": "Au", "mean": 0.23, "tensor": [[0.66, -1.29, 0], [-1.29, 0.66, 0], [0, 0, -0.64]]}, {"site": "O", "mean": -1.53, "tensor": [[-1.89, 0, 0], [0, -1.94, 0], [0, 0, -0.77]]}], "infrared_active_frequencies_cm-1": [69, 91, 93, 128, 295, 505, 529], "permittivity_that_each_adds": [0.75, 0.67, 0.79, 0.05, 0.1, 0.05, 0.33], "other_optical_frequencies_cm-1": [35, 53, 54, 65, 76, 77, 93, 94, 94, 100, 101, 115, 177, 244, 482, 498, 533, 550], "highest_polar_longitudinal_frequency_cm-1": 565}, "structure": {"cell": {"a": 9.953, "c": 5.833}, "sites": [["Rb", "8i", 0.3063, 0, 0], ["Au", "8h", 0.3506, 0.3506, 0], ["O", "8j", 0.2116, 0.5, 0]], "relaxed_in": "r²SCAN", "starting_structure": "a calculated one from the Materials Project"}, "ground_state": {"method": "r²SCAN", "program": "dft", "energy_above_hull_meV_per_atom": 0, "magnetic_order": "none"}, "notes_on_the_results": {"notes": ["Of the 2.75 that the ions add to the mean permittivity, 0.79 comes from the vibration at 93 cm⁻¹ (kinetic energy 81% Rb and 18% Au), 0.75 from that at 69 cm⁻¹ (85% Rb and 15% Au) and 0.67 from that at 91 cm⁻¹ (70% Rb and 30% Au). The polar vibrations' mean frequency, weighted by what each adds and taken over inverse squares, is 91 cm⁻¹.", "The lowest optical vibration's kinetic energy is 71% Au and 22% Rb, and the highest one's 100% O.", "The structure's symmetry forbids piezoelectricity."]}, "run_times": {"this_property": ["r²SCAN DFPT Γ-point phonons, permittivity and Born charges with their ground state (12 atoms, 48 k-points, further k-points of its own for the field's response): 32 s on 16 vCPUs (AMD EPYC)."]}}